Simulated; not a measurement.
{"formula": "C14H18BrF2NO3", "space_group": "P2_1", "property": "spin–orbit splittings at the band edges", "method": {"name": "r²SCAN with spin–orbit coupling", "program": "dft", "known_error": "In our tests on 11 semiconductors with no atom heavier than tellurium, r²SCAN's split-off energies were typically 5% under the measured ones (in Carrier and Wei, arXiv:cond-mat/0403409), while its gaps are usually too narrow, and its spin splittings have had only one test against measurement (Sakano et al., arXiv:1205.3005)."}, "notes": ["The bands, and so the gap, were made self-consistent with spin–orbit coupling, with no atom moved.", "Coordinates of k are in the reciprocal axes of the conventional cell.", "The remaining notes are on the crystal's structure and ground state.", "In a crystal of molecules, the gap in r²SCAN+rVV10 was typically 35 to 45% narrower than by G₀W₀ in our tests."], "structure": {"cell": {"a": 5.047, "b": 9.771, "c": 15.426, "beta": 95.67}, "sites": [["C", "2a", 0.0184, 0, 0.1106], ["C", "2a", 0.0259, 0.3605, 0.8848], ["C", "2a", 0.0254, 0.3563, 0.4284], ["C", "2a", 0.1287, 0.8484, 0.492], ["C", "2a", 0.1317, 0.8913, 0.7249], ["C", "2a", 0.0954, 0.5901, 0.835], ["C", "2a", 0.1833, 0.3062, 0.8238], ["C", "2a", 0.1782, 0.2244, 0.4172], ["C", "2a", 0.1994, 0.4839, 0.4338], ["C", "2a", 0.2589, 0.5386, 0.7752], ["C", "2a", 0.3011, 0.3986, 0.77], ["C", "2a", 0.3592, 0.9514, 0.8673], ["C", "2a", 0.4141, 0.104, 0.8699], ["C", "2a", 0.4366, 0.3755, 0.0716], ["H", "2a", 0.0092, 0.334, 0.5664], ["H", "2a", 0.0395, 0.1391, 0.4056], ["H", "2a", 0.0538, 0.6985, 0.839], ["H", "2a", 0.0725, 0.5742, 0.4249], ["H", "2a", 0.1596, 0.9349, 0.8869], ["H", "2a", 0.2398, 0.9427, 0.485], ["H", "2a", 0.2685, 0.7632, 0.498], ["H", "2a", 0.236, 0.3937, 0.0898], ["H", "2a", 0.3018, 0.2314, 0.3633], ["H", "2a", 0.306, 0.2032, 0.477], ["H", "2a", 0.3076, 0.4892, 0.4987], ["H", "2a", 0.3425, 0.4847, 0.3856], ["H", "2a", 0.3524, 0.608, 0.7327], ["H", "2a", 0.4186, 0.1432, 0.9364], ["H", "2a", 0.3959, 0.6262, 0.156], ["H", "2a", 0.4472, 0.4093, 0.0047], ["H", "2a", 0.4743, 0.2656, 0.0752], ["H", "2a", 0.5352, 0.9012, 0.7525], ["O", "2a", 0.0931, 0.3962, 0.2516], ["O", "2a", 0.1895, 0.8698, 0.6427], ["O", "2a", 0.2006, 0.1689, 0.8156], ["N", "2a", 0.3583, 0.9008, 0.7788], ["Br", "2a", 0.4807, 0.8282, 0.3126], ["F", "2a", 0.0837, 0.7767, 0.0602], ["F", "2a", 0.1744, 0.0457, 0.0511]], "relaxed_in": "r²SCAN+rVV10", "starting_structure": "a measured one from the Crystallography Open Database"}, "values": {"r²SCAN_gap_without_the_coupling_eV": 4.48, "r²SCAN_gap_with_the_coupling_eV": 4.48, "valence_top_at": "near k = (0.5, 0, −0.17)", "conduction_bottom_at": "Γ", "valence_spin_splitting_meV": 0, "valence_spin_splitting_coefficient_α_eV_Å": "under 0.05", "conduction_spin_splitting_meV": 0, "conduction_spin_splitting_coefficient_α_eV_Å": "under 0.05"}, "ground_state": {"method": "r²SCAN+rVV10", "program": "dft", "energy_above_hull_meV_per_atom": 236, "magnetic_order": "none"}, "notes_on_the_results": {"notes": ["Without the coupling, neither edge is a threefold level that lies clear of the other bands, so no split-off energy is given.", "Spins at the valence edge: the band's two branches lie within 1 meV of each other. Near the zone-boundary point k = (0.5, 0, 0) they have no splitting that is linear in k, or one with a coefficient under 0.05 eV Å.", "Spins at the conduction edge: the band's two branches lie within 1 meV of each other. Near Γ they have no splitting that is linear in k, or one with a coefficient under 0.05 eV Å."]}, "run_times": {"this_property": ["r²SCAN single point, 2 runs (78 atoms): 23 s (16 k-points) and 52 s (48 k-points) on 16 vCPUs (Intel Xeon).", "r²SCAN single point with band energies, 2 runs (78 atoms, 16 k-points): 19 s (bands at 15 k-points) and 30 s (bands at 44 k-points) on 16 vCPUs (AMD EPYC).", "r²SCAN+SOC single point with band energies (78 atoms, 16 k-points, with a search for the band edges over many further k-points): 2.4 min on 16 vCPUs (AMD EPYC).", "Together these used 71 vCPU-minutes."]}}